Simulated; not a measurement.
{"material": "amorphous Si₈₁La₁₀B₉ oxynitride with 77% N", "nominal_atomic_percent": {"B": 3.79, "La": 4.21, "N": 44.59, "O": 13.32, "Si": 34.1}, "how_its_cells_were_made": "The learned potential PET-MAD-S 1.6 cooled 6 melts of about 101 atoms (starting temperature 4000 to 4300 K) at 110 to 120 K/ps, with its pressure corrected to DFT's, to 45% of their starting temperature, and then to 300 K in a few ps. VASP, in r²SCAN+rVV10 without spin, then relaxed each glass's atoms and volume at 0 K. Springs kept the hot anions from pairing. So fast a quench leaves more disorder than a real glass has, and the composition may really crystallise or unmix.", "cell": "Number 3 of 6. One cell's values scatter about the glass's.", "atoms_in_the_cell": {"B": 3, "La": 5, "N": 46, "O": 13, "Si": 35}, "structure": {"method": "A learned potential's quench, last relaxed in r²SCAN+rVV10 by our DFT code.", "cubic_cell_side_angstrom": 10.821, "positions_angstrom": {"B": [[5.81, 7.98, 5.93], [2.05, 0.38, 0.92], [10.33, 2.88, 1.88]], "La": [[3.32, 6.05, 4.66], [4.48, 3.39, 7.31], [2.14, 2.01, 9.48], [9.55, 0.19, 3.85], [5.32, 10.12, 0.67]], "N": [[3.07, 1.33, 5.01], [9.65, 4.63, 5.26], [5.46, 3.33, 1.0], [4.76, 0.74, 6.93], [9.22, 7.53, 3.38], [4.97, 1.73, 9.41], [6.45, 8.94, 6.81], [2.3, 7.22, 7.73], [6.19, 4.36, 9.11], [5.61, 6.36, 0.32], [4.36, 9.3, 8.58], [0.57, 8.0, 9.8], [7.99, 8.12, 0.76], [7.2, 3.63, 3.41], [3.19, 2.79, 2.6], [4.55, 7.48, 6.27], [7.75, 2.84, 10.14], [9.89, 3.76, 2.92], [8.73, 6.96, 6.29], [8.09, 0.57, 7.32], [9.0, 0.31, 10.21], [0.13, 6.07, 7.48], [10.2, 9.79, 1.73], [2.7, 9.59, 6.31], [6.53, 7.22, 9.06], [8.75, 9.28, 5.46], [7.17, 0.47, 5.03], [4.52, 7.99, 2.37], [0.2, 8.75, 6.93], [1.05, 0.46, 10.72], [9.69, 1.73, 1.31], [2.75, 6.65, 0.37], [1.58, 0.47, 2.41], [3.95, 5.46, 8.88], [6.48, 7.73, 4.6], [4.73, 10.01, 4.45], [7.02, 1.2, 1.4], [5.47, 1.83, 3.56], [6.55, 10.23, 9.21], [0.1, 7.24, 1.62], [0.89, 8.78, 3.98], [0.99, 5.86, 3.99], [6.72, 3.08, 6.19], [0.51, 0.31, 5.38], [1.08, 2.85, 4.36], [4.53, 3.88, 4.8]], "O": [[2.53, 4.74, 6.5], [6.47, 9.87, 2.84], [3.36, 0.53, 0.6], [8.74, 4.55, 7.92], [8.79, 9.08, 8.28], [4.02, 5.31, 2.27], [3.03, 3.94, 0.16], [1.7, 2.13, 7.21], [1.98, 8.98, 1.3], [0.87, 2.99, 1.6], [8.21, 5.6, 10.37], [1.59, 4.73, 9.12], [8.95, 2.21, 5.06]], "Si": [[5.11, 0.25, 8.47], [3.9, 2.46, 4.08], [9.52, 5.5, 6.77], [8.23, 10.53, 8.84], [5.43, 5.89, 9.44], [8.75, 3.64, 4.17], [1.05, 9.64, 2.47], [3.47, 8.37, 7.31], [3.92, 3.85, 1.51], [9.39, 8.13, 1.66], [7.91, 4.38, 9.31], [1.64, 2.17, 2.8], [7.49, 10.13, 6.23], [0.2, 4.38, 4.17], [1.47, 1.69, 5.65], [5.46, 8.66, 3.55], [1.75, 5.57, 7.63], [5.96, 0.22, 3.93], [9.37, 8.47, 6.86], [0.72, 7.68, 8.2], [3.83, 10.76, 5.74], [8.28, 1.59, 0.34], [6.42, 2.54, 2.19], [0.15, 7.19, 3.37], [6.02, 8.71, 8.46], [1.08, 9.55, 5.67], [5.97, 2.93, 10.16], [4.27, 6.7, 1.33], [6.1, 3.32, 4.68], [10.32, 0.23, 0.5], [7.73, 1.75, 6.12], [7.26, 6.93, 10.7], [1.31, 7.68, 0.42], [8.23, 7.71, 4.77], [2.8, 5.34, 10.07]]}}, "density": {"method": "The volume that VASP's r²SCAN+rVV10 gave after the learned potential's quench.", "known_error": "It was 4% from the measured density (root mean square) in 45 oxide glasses and dense films.", "g_per_cm3": 3.36}, "thermal_conductivity": {"method": "Calculated by the harmonic theory of Allen and Feldman, in r²SCAN+rVV10 without spin, by our plane-wave PAW DFT code. That relaxed the cell's atoms again at its volume, to 0.003 eV/Å, and found its force constants by perturbation theory, at 500 eV and Γ. They were interpolated to 4×4×4 wavevectors, with the long-ranged forces of the Born charges. A mode's diffusivity sums its couplings to the others by the heat flux, and we gave that sum's delta function a Gaussian's standard deviation of 1.7 meV, which is four spacings of the lower half of the modes. The modes have Bose–Einstein statistics, and the structure is frozen at every temperature. Anharmonicity, the long free paths of sound waves, any electrons' heat and a film's interfaces are left out.", "known_error": "It usually reads low, and it failed its check on films. For about 55 bulk oxide glasses at room temperature, it gave a median 0.8 of the measured value, and 0.65 to 1.1 for eight in ten. About a quarter of those were measured as diffusivities, which we multiplied by our own heat capacities. For 19 oxide and nitride films the median was 0.8 too, but that range was 0.5 to 1.6, and it predicted the changes between one laboratory's films no better than assuming none. In–Zn and In–Ga–Zn oxides read 0.45 to 0.75, and no oxide of Hf or Zr could be checked. Other temperatures are nearly unchecked, and the cold values can be much lower still, as Si₃N₄'s was at 100 K.", "at_300_k_w_per_m_k": 0.962, "along_x_y_and_z_at_300_k_w_per_m_k": [0.97, 0.981, 0.935], "by_temperature_w_per_m_k": {"100 K": 0.365, "150 K": 0.579, "200 K": 0.744, "250 K": 0.868, "300 K": 0.962, "400 K": 1.09, "500 K": 1.17, "600 K": 1.22}}, "dielectric_response": {"method": "Perturbation theory in r²SCAN+rVV10 by our DFT code, on a shifted 2×2×2 mesh, with the ions' part from the harmonic modes at Γ. One soft mode can dominate that part in a cell.", "known_error": "These weren't themselves checked against measurements. In 356 oxide cells both constants were a median 2% above those of a method in VASP, whose static constant erred by about 25% against measured oxides. That one was 1.6 to 1.8 times too high for five of nine films with much La or Zr, and only 0.4 to 0.6 of the four highest measured constants, those of Nb₂O₅, SrTa₂O₆, LaLuO₃ and a bismuth borate.", "electronic_dielectric_constant": 3.85, "static_dielectric_constant": 9.49, "mean_born_charges_e": {"B": 2.05, "La": 4.07, "N": -2.4, "O": -2.08, "Si": 3.18}}, "run_times": ["r²SCAN+rVV10 relaxation, perturbation theory with a field and Allen–Feldman sums in our DFT code (102 atoms): 411 s on 16 vCPUs (AMD EPYC)."]}